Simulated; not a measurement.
{"formula": "Sr3Au2Ge4", "space_group": "C2/m", "property": "orbital make-up of the electronic states", "method": {"name": "r²SCAN, with Löwdin's projections of the states", "program": "our DFT code", "known_error": "In our tests on 61 crystals, our DFT code and VASP agreed within 0.05 eV on a centre and 1 point on a share nine times in ten, but another choice of orbitals often changes a share by 10 to 60% of itself, and typically moves a centre by 0.1 eV, or by 0.3 for an early metal's d and 0.7 for a metal's p."}, "notes": ["Our DFT code projects the states on free atoms' orbitals, made orthogonal by Löwdin's method, and our own script averages over energy, so counts and shares are approximate.", "A shell's centre is the mean energy of the middle 80% of its filled states, over all its element's atoms, and its marks are the means around their 10% and 90% points. Its count includes its share of the bonds, so a formally empty shell has one too.", "Energies are from the Fermi level, and states are counted down to −12 eV, or −17 for Ge 4s and Ge 4p. A shell may have gaps between its marks, so its centre is a mean and needn't be a level. Weight in a distant band can pull a mark far out, and the centre too.", "Densities of states are of both spins, and are converged to about 5%, except beside narrow peaks and in dips. Those at the Fermi level are averaged over about 0.1 eV, so beside a steep edge they take in its tail.", "The rest of the states lies in shells that aren't named, such as most elements' outer s, or in no orbital, as between the atoms. Most metals' empty p shells aren't projected on, so their neighbours' counts and shares take in part of that weight.", "The empty d shell of Sr is projected on for the shares, and not for the counts.", "The d shell of Sr is wide enough to take in part of the neighbours' states, so its weight at the Fermi level can be too high.", "These states are calculated without spin–orbit coupling, which would split Au 5d."], "values": {"filled_shells": {"Au 5d": {"electrons_per_atom": 9.7, "centre_eV": -5.05, "lower_mark_eV": -6.0, "upper_mark_eV": -3.9}, "Ge 4s": {"electrons_per_atom": 1.6, "centre_eV": -8.58, "lower_mark_eV": -10.6, "upper_mark_eV": -3.0}, "Ge 4p": {"electrons_per_atom": 3.4, "centre_eV": -2.64, "lower_mark_eV": -6.5, "upper_mark_eV": -0.5}}, "states_at_the_fermi_level_per_eV_per_atom": 0.37, "mean_states_per_eV_per_atom_in_ranges_from_the_fermi_level": {"−1.5 to 0 eV": 0.46, "−0.3 to 0 eV": 0.34, "0 to 0.3 eV": 0.4, "0 to 1.5 eV": 0.33}, "shares_at_the_fermi_level_percent": {"Ge 4p": 47, "Sr 4d": 37, "Au 5d": 6, "Ge 4s": 2, "the rest": 8}, "states_at_the_fermi_level_per_eV_per_atom_of_its_element": {"Sr 4d": 0.41, "Au 5d": 0.099, "Ge 4s": 0.013, "Ge 4p": 0.4}}, "structure": {"cell": {"a": 11.945, "b": 4.362, "c": 8.85, "beta": 98.05}, "sites": [["Sr", "2a", 0, 0, 0], ["Sr", "4i", 0.3331, 0, 0.3329], ["Au", "4i", 0.3915, 0, 0.7193], ["Ge", "4i", 0.0536, 0, 0.3908], ["Ge", "4i", 0.279, 0, 0.9404]], "relaxed_in": "r²SCAN", "starting_structure": "a calculated one from the Alexandria database"}, "ground_state": {"method": "r²SCAN", "program": "our DFT code", "energy_above_hull_meV_per_atom": 5, "magnetic_order": "none"}, "notes_on_the_results": {"notes": ["Within 1.5 eV of the Fermi level the density of states, per eV and atom and averaged over about 0.1 eV, is highest (0.61) at the lower end of that range. Within 1.5 eV of the Fermi level it is lowest (0.20) at +0.70 eV."]}, "run_times": {"this_property": ["Our DFT code, r²SCAN single point with density of states, 2 runs (9 atoms, 324 k-points, 2,048-point k-mesh for the density of states): 51 to 64 s each on 16 vCPUs (AMD EPYC).", "Of these, the runs added for the analysis of the shells (methods run: r²SCAN) used 14 vCPU-minutes.", "Of these, the runs added for the analysis of the Fermi level (methods run: r²SCAN) used 17 vCPU-minutes.", "A calculation may also rest on runs that weren't added for it."]}}